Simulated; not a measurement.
{"formula": "Mg5ZnO6", "space_group": "C2/m", "property": "point defect", "of": {"defect": "interstitial Zn"}, "method": {"name": "r²SCAN supercell at one k-point, searched from several starting structures in PBEsol, corrected for its size, and set against HSE06's band edges", "program": "VASP 6.6.1, with our DFT code for the band edges and the permittivity, and pydefect 0.10.1 for the correction"}, "notes": ["Charges from +2 to 0 were calculated, in a supercell of 96 atoms whose images lie 10.3 Å apart. There, at one mean-value k-point, away from Γ, VASP relaxed eight defect structures with PBEsol, and then, with r²SCAN, the best at each charge that the defect held. A relaxation stops, often at its first step in the second functional, once it is predicted to gain under 4 meV more in the first or 8 meV in the second, and that gain is counted. One that runs out of steps may have up to 50 meV left. The size correction (after Kumagai and Oba) uses a static permittivity of 11.3 to 11.4 by axis.", "O₂ is taken as no richer than at 1000 K and 1 bar, and all else is at 0 K.", "The remaining notes are on the crystal's structure and ground state.", "The gap in r²SCAN is typically 20 to 30% too narrow, by our tests."], "caution": "Some of these results are doubtful; see the notes after them.", "values": {"host_band_gap_eV": 5.5, "stable_charges": [2, 1, 0], "further_charges_may_be_stable": true, "transition_levels": [{"charges": "+2/+1", "above_valence_band_eV": 3.88, "below_conduction_band_eV": 1.62}, {"charges": "+1/0", "above_valence_band_eV": 4.55, "below_conduction_band_eV": 0.95}], "formation_energy_with_fermi_level_at_valence_band_top_eV": {"+2": 0.22, "+1": 4.11, "0": 8.66}, "formation_energy_with_fermi_level_in_mid_gap_eV": 5.72, "growth_for_these_energies": {"favours_the_defect": "most", "chemical_potentials_from_elements_at_0_K_eV": {"Zn": 0.0}, "in_equilibrium_with": ["the phases into which the crystal would decompose, in its place", "elemental Zn"]}, "opposite_growth": {"chemical_potentials_from_elements_at_0_K_eV": {"Zn": -2.17}, "in_equilibrium_with": ["the phases into which the crystal would decompose, in its place", "O₂ gas at 1000 K and 1 bar", "solid ZnO from the Materials Project"], "adds_to_formation_energy_eV": 2.17}, "unpaired_electrons": {"+2": 0, "+1": 1, "0": 0}, "capture_of_a_carrier": {"charge_before": 1, "captures": "hole", "zero_phonon_line_eV": 3.88, "relaxation_energy_eV": 1.19, "mean_phonon_energy_meV": 74, "huang_rhys_factor": 15.9, "classical_barrier_to_nonradiative_capture_eV": 1.53, "emission_peak_if_radiative_eV": 2.7, "emission_width_at_300_K_eV": 0.74}}, "structure": {"cell": {"a": 5.164, "b": 8.94, "c": 5.163, "beta": 109.51}, "sites": [["Mg", "2a", 0, 0, 0], ["Mg", "4g", 0, 0.3346, 0], ["Mg", "4h", 0, 0.1669, 0.5], ["Zn", "2d", 0, 0.5, 0.5], ["O", "4i", 0.2467, 0, 0.7535], ["O", "8j", 0.2472, 0.1687, 0.2479]], "relaxed_in": "r²SCAN", "starting_structure": "a calculated one from the Alexandria database"}, "ground_state": {"method": "r²SCAN", "program": "our DFT code", "energy_above_hull_meV_per_atom": 15, "magnetic_order": "none"}, "notes_on_the_results": {"notes": ["Aligned by the mean electrostatic potential, HSE06's valence-band top lies 0.93 eV below r²SCAN's, and its conduction-band bottom 0.13 eV above r²SCAN's, whose gap is 4.44 eV with the supercell's settings. Unless it is said below, a deep level stays put while those edges move, so its depth changes by that edge's shift.", "At a charge of +2, it has 4 O at 1.86 to 2.18 Å and 1 Zn at 2.22 Å, and one Zn atom has moved 0.9 Å away from it. At a charge of +1, with one unpaired electron and 49% of the atoms' spin on two Zn, it has 3 O at 1.91 Å and 1 Zn at 2.11 Å, and one Zn atom has moved 1.1 Å away from it. At a charge of 0, it has 3 O at 1.96 Å and 1 Zn at 2.02 Å, and one Zn atom has moved 1.0 Å away from it.", "These energies put the crystal 15 meV per atom above its competing phases of other formulas, which is within the functional's error, so it is taken as level with them, which narrows the chemical potentials' range or fixes them.", "At a charge of +1 the defect can capture a hole from the valence-band top, which frees 3.88 eV. The atoms then move, by 2.8 amu^½ Å in mass-weighted distance, and give 1.19 eV to phonons, so the emission peaks at 2.70 eV. Of that relaxation, 0.39 eV is the correction for the cell's size, mostly for the ions' polarisation beyond it. The motion and its forces are only those within the cell. By the forces that set off that motion, the phonons' mean energy is 74 meV, and so the Huang–Rhys factor is 16. That makes the band 0.70 eV wide at half its height in the cold, and 0.74 eV at 300 K. The two states' parabolas cross 1.5 eV up, which is the classical barrier to capture without light. Any error in HSE06's gap passes into these energies. Stiff modes rule the phonons' mean energy, so the Huang–Rhys factor is a lower bound. The hole is taken from its band's edge, though by this method it first traps itself in this crystal, by 0.55 eV, which would lower the zero-phonon line by as much. In our tests in GaN, this method's emission peaks were 0.15 to 0.9 eV too low.", "No run was made at a negative charge, since the search stops where PBEsol shows no level of the defect's own for more electrons, so such a state isn't ruled out.", "Each charge's spin was chosen at a k-point that splits degenerate levels, and in PBEsol unless another came close there, so a higher one may be the true one. Only its likeliest places were calculated, so a lower one may have been missed. Only the nearest neighbours are listed, so longer bonds may be left out. HSE06 often makes so wide a gap too narrow, by a few tenths of an eV or, in the widest, by over 2 eV, so levels may lie further from one edge or both than is given, and one just inside the true gap may be missed. The edges' error also passes into the formation energies of charged states, and of those with a shallow or localised carrier."], "on_the_method": {"known_error": "This sort of defect wasn't checked systematically, but donors' levels deeper than 0.1 eV were 0.4 eV from measured ones on average, and anion vacancies' 0.6 eV; formation energies were 0.5 eV off for Schottky and Frenkel pairs, nearly all in halides, and a like calculation of neutral oxygen vacancies was 0.8 eV off."}}, "run_times": {"this_property": ["Our DFT code, r²SCAN single point (12 atoms, 84 k-points): 6 s on 4 vCPUs (AMD EPYC).", "Our DFT code, HSE06 single point with band energies (12 atoms, 60 k-points, bands at 2 k-points): 35 s on 16 vCPUs (AMD EPYC).", "Our DFT code, r²SCAN single point with band energies (12 atoms, 192 k-points, bands at 4 k-points): 11 s on 4 vCPUs (AMD EPYC).", "Our DFT code, r²SCAN DFPT Γ-point phonons, permittivity and Born charges with their ground state (12 atoms, 84 k-points, further k-points of its own for the field's response): 22 s on 16 vCPUs (AMD EPYC).", "pydefect, finite-size charge corrections, 10 runs: 2 s each on 4 vCPUs (Intel Xeon), summing to 20 s.", "Its runs, timed or not, include those on the perfect crystal, and any on an element, but not those behind its hull of competing phases."]}}